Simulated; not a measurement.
{"formula": "AgNi(SO4)2", "space_group": "R-3", "property": "relaxed structure and formation energy", "method": {"name": "r²SCAN", "program": "dft", "known_error": "On oxides and halides in our tests, it missed measured formation enthalpies by 0.07 eV per atom and volumes by 1% on average. Its competing phases and elements may have used any of our builds. Put on one zero, their energies agreed within 0.13 meV per atom in nine of ten, but about one magnetic run in fifty ended in another state."}, "notes": ["A learned potential took the relaxation's first steps, and DFT finished it. No distortion of lower symmetry was looked for, except any that an order of spins or orbitals brings, so the crystal may be unstable against one.", "The hull is built from a list of measured and predicted phases of these elements, in the same method. Most of those were relaxed by a learned potential and then loosely by DFT, which in a few left the potential's cell as it was.", "In our tests the cohesive energies of 22 transition metals missed by 0.4 eV per atom on average, and a compound carries its elements' errors in proportion.", "A label such as O1 counts that element's sites, in the structure's order.", "Its gap is called direct or indirect in the zone of the magnetic cell, which is twice as large as the crystal's primitive cell and folds its bands.", "r²SCAN can choose the wrong magnetic order, or give one to a crystal that really has none."], "caution": "Some of these results are doubtful; see the notes after them.", "values": {"formation_energy_eV_per_atom": -1.16, "energy_above_hull_meV_per_atom": 56, "cohesive_energy_eV_per_atom": 4.17, "band_gap_eV": 0.19, "gap_is_direct": false, "least_direct_gap_eV": 0.27, "density_g_per_cm3": 4.36, "volume_Å3_per_atom": 11.38, "magnetic_order": "antiferromagnetic", "kind_of_order_is_decided_in_this_method": true, "net_moment_μB_per_formula_unit": 0.0, "dimensions_of_bonding": 3, "is_polar": false, "nearest_neighbours_Å": {"S–O": 1.46, "Ni–O": 1.96, "Ag–O": 2.73}, "neighbours": {"Ag": "12 O (6 at 2.73 and 6 at 3.00 Å)", "Ni": "6 O at 1.96 Å [NiO₆ octahedron]", "S": "4 O (1 at 1.46 and 3 at 1.49 Å)", "O1": "1 S at 1.46 Å and 3 Ag at 2.73 Å", "O2": "1 S at 1.49 Å, 1 Ni at 1.96 Å (S–O–Ni 132°) and 1 Ag at 3.00 Å"}, "shortest_distances_of_other_pairs_Å": {"Ag–S": 3.34}, "lowest_mixture_of_other_formulas": [{"formula": "NiSO4", "space_group": "Cmcm", "share_of_atoms": 0.5, "formation_energy_eV_per_atom": -1.41, "structure_is_from": "the Materials Project"}, {"formula": "AgSO4", "space_group": "C2/c", "share_of_atoms": 0.5, "formation_energy_eV_per_atom": -1.013, "structure_is_from": "the Materials Project"}], "energy_above_that_mixture_meV_per_atom": 52}, "structure": {"cell": {"a": 4.632, "c": 22.037}, "sites": [["Ag", "3a", 0, 0, 0], ["Ni", "3b", 0, 0, 0.5], ["S", "6c", 0, 0, 0.2423], ["O", "6c", 0, 0, 0.3087], ["O", "18f", 0.0176, 0.3126, 0.2205]], "relaxed_in": "r²SCAN", "before_relaxation": {"source": "a calculated one from the Alexandria database", "space_group": "R-3", "cell": {"a": 4.76, "c": 22.373}, "sites": [["Ag", "3a", 0, 0, 0], ["Ni", "3b", 0, 0, 0.5], ["S", "6c", 0, 0, 0.2436], ["O", "6c", 0, 0, 0.3107], ["O", "18f", 0.017, 0.3049, 0.223]]}}, "notes_on_the_results": {"notes": ["Through its 12 O, Ag shares edges with 6 Ag and 6 S, and corners with 6 Ni. Through its 6 O, Ni shares corners with 6 Ag and 6 S. Through its 4 O, S shares edges with 3 Ag, and corners with 3 Ni.", "The formation energy is relative to fcc Ag, ferromagnetic fcc Ni, orthorhombic S₈ and O₂ molecules.", "The crystal lies 56 meV per atom above another structure of this formula, one from our own calculations in space group P-1. That structure has a formation energy of −1.215 eV per atom and 12.1 Å³ per atom, and is listed with 12 atoms in its primitive cell. On its own mesh of k-points, that structure's gap is 0.2 eV in r²SCAN (a full calculation may find another magnetic order, and a gap that differs by about 1 eV).", "The starting structure's symmetry leaves electrons in a partly filled degenerate level, so strains that split it were tried too, and led to this state.", "A distortion to a lower symmetry strains the crystal by up to 2.7% and shifts atoms by up to 0.06 Å, which is averaged out in the structure that is given. Before that averaging, Ni has 6 O (4 at 1.91 and 2 at 2.06 Å).", "Without a U, the gap in r²SCAN of a compound with moments on an open d shell can be several times too narrow."]}, "run_times": {"relaxation_and_ground_state": ["The learned potential PET-OMat, first guess at the structure, which DFT may not use (12 atoms): 9 s on 4 vCPUs (AMD EPYC).", "r²SCAN single point, 4 runs (12 atoms): from 13 s (64 k-points, spin-polarised) to 26 s (196 k-points, spin-polarised, light settings) on 4 vCPUs (Intel Xeon), summing to 73 s.", "r²SCAN single point, 23 runs (spin-polarised): from 7 s to 45 s (both of those: 24 atoms, 128 k-points, light settings) on 16 vCPUs, summing to 7.8 min.", "r²SCAN relaxation, 8 runs (12 atoms, spin-polarised): from 10 s (256 k-points, 8 steps) to 2.9 min (320 k-points, 14 steps) on 16 vCPUs, summing to 7.3 min.", "r²SCAN single point with band energies, 2 runs (24 atoms, 160 k-points, spin-polarised): 41 s (bands at 260 k-points) and 46 s (bands at 44 k-points) on 16 vCPUs (Intel Xeon).", "Together these used 4.5 vCPU-hours."]}}